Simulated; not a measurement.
{"formula": "BaGe2O5", "space_group": "Cmce", "property": "Bader charges", "method": {"name": "r²SCAN, with Bader's analysis of the density", "program": "our DFT code", "known_error": "In our tests on over 100 crystals, our DFT code's and VASP's mean charges of an element differed by 0.01 e in the median, and by about 0.3 e at most, in perchlorates, where our DFT code's match a calculation with all the electrons."}, "notes": ["Sites are numbered by element in the order of the structure's list, and are given only where an element's atoms differ by 0.05 e or more.", "A Bader charge is not an oxidation state: in a salt it's usually smaller, and in an alloy it also counts how the atoms share the space.", "Our own script averages the atoms' charges, and gives any maximum of the density on a bond between two like atoms of a non-metal or metalloid to those atoms.", "The remaining notes are on the crystal's structure and ground state.", "The measured crystal that matches it was made under high pressure, and may be only metastable at normal pressure.", "The gap in r²SCAN is typically 20 to 30% too narrow, by our tests."], "structure": {"cell": {"a": 5.546, "b": 9.874, "c": 14.358}, "sites": [["Ba", "8f", 0, 0.1627, 0.0807], ["Ge", "8f", 0, -0.0043, 0.3591], ["Ge", "8f", 0, 0.1723, 0.8176], ["O", "8e", 0.25, 0.2535, 0.25], ["O", "8f", 0, -0.0057, 0.2386], ["O", "8f", 0, 0.1674, 0.3989], ["O", "16g", 0.2437, 0.0905, 0.9063]], "relaxed_in": "r²SCAN", "starting_structure": "a measured one from the Crystallography Open Database"}, "values": {"mean_charges_e": {"Ba": 1.63, "Ge": 2.48, "O": -1.32}, "charges_of_unlike_sites_e": {"Ge1": 2.42, "Ge2": 2.53}, "mean_basin_volumes_Å3": {"Ba": 21.5, "Ge": 6.9, "O": 12.6}}, "ground_state": {"method": "r²SCAN", "program": "our DFT code", "energy_above_hull_meV_per_atom": 29, "magnetic_order": "none"}, "run_times": {"this_property": ["Our DFT code, r²SCAN single point with Bader charges (32 atoms, 147 k-points): 15 s on 16 vCPUs (AMD EPYC)."]}}